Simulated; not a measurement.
{"formula": "MoO3", "space_group": "Pc", "property": "band gap under pressure", "method": {"name": "r²SCAN, from cells of slightly less and more volume with the shape and atoms relaxed, at 0 K", "program": "dft", "known_error": "In our tests of r²SCAN on nine mostly stiff crystals without moments, the gap's dE/d ln V was on average 1.0 eV from the measured one and its dE/dP 7 meV per GPa, though a soft crystal's error per GPa can be many times that."}, "notes": ["The remaining notes are on the crystal's structure and ground state.", "The gap in r²SCAN is typically 20 to 30% too narrow, by our tests."], "caution": "The crystal's structure or ground state is in some doubt; see the notes after the results.", "values": {"gap_slope_with_pressure_meV_per_GPa": 35.3, "gap_slope_with_log_volume_eV": -1.14, "least_direct_gap_slope_with_log_volume_eV": -1.26, "hydrostatic_bulk_modulus_GPa": 32.2}, "structure": {"cell": {"a": 5.341, "b": 5.375, "c": 9.215, "beta": 124.83}, "sites": [["Mo", "2a", 0, 0.2418, 0], ["Mo", "2a", 0.4997, 0.2448, 0.4857], ["O", "2a", 0.2611, 0.4668, 0.4858], ["O", "2a", 0.3242, 0.0316, 0.9849], ["O", "2a", 0.3841, 0.2579, 0.264], ["O", "2a", 0.7641, 0.2426, 0.7688], ["O", "2a", 0.8202, 0.4669, 0.0487], ["O", "2a", 0.8862, 0.0355, 0.5488]], "relaxed_in": "r²SCAN", "starting_structure": "a calculated one from the Materials Project"}, "ground_state": {"method": "r²SCAN", "program": "dft", "energy_above_hull_meV_per_atom": 15, "band_gap_eV": 2.6, "magnetic_order": "none"}, "notes_on_the_results": {"notes": ["With 2% less and more volume (steps of 0.02 in ln V), and the shape and atoms relaxed, the pressure changes by +0.69 and −0.60 GPa, which is a bulk modulus of 32.2 GPa. Each 1% of volume changes a by 0.48%, b by 0.20% and c by 0.35%, and the angles too.", "The r²SCAN gap changes by +23 meV when squeezed and by −22 meV when stretched, so dE/d ln V is −1.14 eV and dE/dP is 35.3 meV per GPa.", "The least direct gap changes by +24 meV when squeezed and by −26 meV when stretched, so its dE/d ln V is −1.26 eV and its dE/dP is 39.3 meV per GPa.", "The remaining notes are on the crystal's structure and ground state.", "The crystal's relaxation began in space group P1 with 16 atoms in the primitive cell, and ended within 0.03 Å of the higher symmetry of space group Pc.", "The crystal lies 15 meV per atom above another structure of this formula, one from the Materials Project in space group P2_1/c."]}, "run_times": {"this_property": ["r²SCAN relaxation in a fixed cell, 11 runs (16 atoms, 192 k-points): from 21 s (1 step) to 54 s (6 steps) on 16 vCPUs (AMD EPYC), summing to 7.5 min.", "r²SCAN single point with band energies, 3 runs (16 atoms): from 11 s (48 k-points, bands at 73 k-points) to 13 s (36 k-points, bands at 95 k-points) on 16 vCPUs (AMD EPYC), summing to 35 s.", "Together these used 2.1 vCPU-hours."]}}